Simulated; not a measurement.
{"formula": "Cs2SeCl6", "space_group": "Fm-3m", "property": "refractive index and optical absorption", "method": {"name": "r²SCAN+rVV10 by independent particles, moved to HSE06's gap, without excitons, local fields, phonons or spin–orbit coupling", "program": "dft", "known_error": "In our tests on 54 crystals with direct gaps over 1.2 eV, it missed the refractive index measured below the gap by 3% on average, while Abbe numbers were about a quarter too high, and absorption near the edge was often only half the measured."}, "notes": ["The onsets share the error of HSE06's gap. In our tests on 150 semiconductors to which it gave 1 to 4 eV, HSE06 missed the measured gap by 0.3 eV on average, and was up to about 1 eV too narrow in ionic ones.", "The remaining notes are on the crystal's structure and ground state.", "The gap of a halide in r²SCAN+rVV10 is typically 25 to 35% too narrow, by our tests."], "structure": {"cell": {"a": 10.204}, "sites": [["Cs", "8c", 0.25, 0.25, 0.25], ["Se", "4a", 0, 0, 0], ["Cl", "24e", 0.2373, 0, 0]], "relaxed_in": "r²SCAN+rVV10", "starting_structure": "a measured one from the Crystallography Open Database"}, "values": {"refractive_index_at_long_wavelengths": 2.06, "electronic_permittivity": 4.25, "refractive_index_at_589_nm": 2.18, "abbe_number": 11, "onset_of_direct_absorption_at_1_per_μm_eV": 3.5, "onset_above_band_gap_eV": 0.22, "onset_of_direct_absorption_at_10_per_μm_eV": 3.56, "direct_absorption_at_589_nm_per_μm": 0, "efficiency_of_an_ideal_solar_cell_0.5_μm_thick_by_direct_absorption_percent": 1.2}, "ground_state": {"method": "r²SCAN+rVV10", "program": "dft", "energy_above_hull_meV_per_atom": 0, "magnetic_order": "none"}, "notes_on_the_results": {"notes": ["Every transition is moved up by 0.59 eV, which makes the least direct gap 3.50 eV, as in HSE06. The band gap in HSE06 is 3.28 eV, and without phonons nothing is absorbed between the two.", "The transition across r²SCAN+rVV10's least direct gap, at L, is allowed: its Kane energy 2|p|²/m is 1.60 eV, as a mean over polarisations.", "Up to 10 eV, the mean ε₂, smoothed, has peaks of 8.0 at 4.2 eV, 8.1 at 5.4 eV and 4.6 at 9.5 eV."]}, "run_times": {"this_property": ["HSE06 single point (9 atoms, 4×4×4 k-mesh): 12 s on 16 vCPUs (AMD EPYC).", "r²SCAN+rVV10 single point with independent-particle optics, 2 runs (9 atoms, 4×4×4 k-mesh): 13 s (1 k-point for the optics, 21 empty bands) and 77 s (48 empty bands) on 4 vCPUs (AMD EPYC).", "Together these used 9.2 vCPU-minutes."]}}